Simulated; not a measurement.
{"formula": "CsEuCr2O8", "space_group": "P-3m1", "property": "relaxed structure and formation energy", "method": {"name": "r²SCAN", "program": "dft", "known_error": "On oxides and halides in our tests, it missed measured formation enthalpies by 0.07 eV per atom and volumes by 1% on average. Its competing phases and elements may have used any of our builds. Put on one zero, their energies agreed within 0.13 meV per atom in nine of ten, but about one magnetic run in fifty ended in another state."}, "notes": ["A learned potential took the relaxation's first steps, and DFT finished it. No distortion of lower symmetry was looked for, except any that an order of spins or orbitals brings, so the crystal may be unstable against one.", "The hull is built from a list of measured and predicted phases of these elements, in the same method. Most of those were relaxed by a learned potential and then loosely by DFT, which in a few left the potential's cell as it was.", "In our tests the cohesive energies of 22 transition metals missed by 0.4 eV per atom on average, and a compound carries its elements' errors in proportion.", "A label such as O1 counts that element's sites, in the structure's order.", "Our list of phases has no other structure of this formula, so none was compared.", "r²SCAN puts Eu's filled 4f levels too high, which narrows the gap of a compound of divalent Eu or closes it, and its volume can be 5% too small. It also binds trivalent Eu too weakly, by about 0.6 eV for each Eu atom beyond its usual error, in our test against measurement.", "Beside the open 4f shell of trivalent Ce, Eu or Yb, the gap in r²SCAN usually opens at the 4f levels, and was 4 to 8 times too narrow in our tests on five oxides.", "r²SCAN can choose the wrong magnetic order, or give one to a crystal that really has none."], "caution": "Some of these results are doubtful; see the notes after them.", "structure": {"cell": {"a": 5.829, "c": 8.259}, "sites": [["Cs", "1a", 0, 0, 0], ["Eu", "1b", 0, 0, 0.5], ["Cr", "2d", "1/3", "2/3", 0.2635], ["O", "2d", "1/3", "2/3", 0.0702], ["O", "6i", 0.1786, 0.8214, 0.3287]], "relaxed_in": "r²SCAN", "before_relaxation": {"source": "a guess, made by putting other elements into another crystal's structure, and relaxing or resizing it with learned potentials", "space_group": "P-3m1", "cell": {"a": 5.827, "c": 8.299}, "sites": [["Cs", "1a", 0, 0, 0], ["Eu", "1b", 0, 0, 0.5], ["Cr", "2d", "1/3", "2/3", 0.2637], ["O", "2d", "1/3", "2/3", 0.0699], ["O", "6i", 0.178, 0.822, 0.3294]]}}, "values": {"formation_energy_eV_per_atom": -2.26, "energy_above_hull_meV_per_atom": 0, "cohesive_energy_eV_per_atom": 4.97, "band_gap_eV": 0.62, "gap_is_direct": false, "least_direct_gap_eV": 0.72, "density_g_per_cm3": 3.53, "volume_Å3_per_atom": 20.25, "magnetic_order": "ferromagnetic", "kind_of_order_is_decided_in_this_method": false, "net_moment_μB_per_formula_unit": 6.0, "dimensions_of_bonding": 3, "is_polar": false, "nearest_neighbours_Å": {"Cr–O": 1.6, "Eu–O": 2.29, "Cs–O": 3.26}, "neighbours": {"Cs": "12 O (6 at 3.26 and 6 at 3.41 Å)", "Eu": "6 O at 2.29 Å [EuO₆ octahedron, angles 86 to 94°]", "Cr": "4 O (1 at 1.60 and 3 at 1.65 Å) [CrO₄ tetrahedron]", "O1": "1 Cr at 1.60 Å and 3 Cs at 3.41 Å", "O2": "1 Cr at 1.65 Å, 1 Eu at 2.29 Å and 1 Cs at 3.26 Å"}, "shortest_distances_of_other_pairs_Å": {"Eu–Cr": 3.89}, "lowest_mixture_of_other_formulas": [{"formula": "EuCrO4", "space_group": "I4_1/amd", "share_of_atoms": 0.5, "formation_energy_eV_per_atom": -2.618, "structure_is_from": "the Materials Project"}, {"formula": "Cs2Cr2O7", "space_group": "C2/c", "share_of_atoms": 0.458, "formation_energy_eV_per_atom": -2.046, "structure_is_by_analogy": true}, {"formula": "O2", "space_group": "C2/m", "share_of_atoms": 0.042, "formation_energy_eV_per_atom": -0.028, "structure_is_from": "the Materials Project"}], "energy_above_that_mixture_meV_per_atom": -12}, "notes_on_the_results": {"notes": ["Through its 6 O, Eu shares corners with 6 Cr. Through its 4 O, Cr shares corners with 3 Eu. That count leaves out Cs.", "The formation energy is relative to bcc Cs, distorted bcc Eu (antiferromagnetic in r²SCAN), antiferromagnetic bcc Cr and O₂ molecules.", "The relaxed crystal is itself among the listed phases, one built by analogy with a form of CsYMo₂O₈.", "Its Eu has a moment of about 6 μB, which marks it as trivalent, or nearly so. The real trivalent ion has no moment in its ground state, since its orbital moment, which is left out here, cancels its spin. r²SCAN also puts its one empty majority-spin 4f level at or just above the Fermi level, which closes any real gap or makes it far too narrow.", "The magnetic order is undecided, since the lowest states are too close to rank with confidence.", "The band gap is indirect, from M to Γ. Both edges of the gap belong to the majority spin. The least direct gap within one spin lies at M."]}, "run_times": {"relaxation_and_ground_state": ["The learned potential PET-OMat, first guess at the structure, which DFT may not use (12 atoms): 12 s on 4 vCPUs (AMD EPYC).", "r²SCAN single point, 3 runs (12 atoms, spin-polarised): from 15 s (48 k-points) to 35 s (144 k-points, light settings) on 4 vCPUs (Intel Xeon), summing to 78 s.", "r²SCAN single point, 6 runs (spin-polarised): from 7 s (12 atoms, 240 k-points) to 52 s (24 atoms, 72 k-points, light settings) on 16 vCPUs, summing to 2.0 min.", "r²SCAN relaxation (12 atoms, 100 k-points, spin-polarised, 5 steps): 44 s on 16 vCPUs (Intel Xeon).", "r²SCAN single point with band energies, 2 runs (12 atoms, 288 k-points, spin-polarised): 15 s (bands at 20 k-points) and 25 s (bands at 74 k-points) on 16 vCPUs (Intel Xeon).", "Together these used 61 vCPU-minutes."]}}